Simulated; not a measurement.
{"material": "amorphous SiO₂/largely crystalline HfO₂ with an oxide layer of 75% Tb and 25% Mg", "family": "dipole layers between amorphous silica and largely crystalline hafnia", "design": {"dopant": "Tb", "codopant": "Mg", "share": 25}, "added_cations_1e14_per_cm2": {"Mg": 1.81, "Tb": 5.44}, "method": "Learned potentials made this structure. NEP89 quenched the two films, and PET-MAD relaxed them, and then, with every mass set to 25 u, melted the middle of the stack at 5000 K, held it at 3200 K for 4.5 ps, cooled it to 1400 K in 9 ps and then to 100 K, and relaxed it. r²SCAN in our DFT code at 500 eV (PAW, Γ point, dipole correction) then relaxed it for up to 12 steps, towards 0.12 eV/Å. Atoms tagged 0 stayed where the potentials put them, and those tagged 2 moved as one body. The undoped stacks' and crystalline oxides' values were calculated beforehand in our DFT code, with the same PAW files. A threshold shift is the vacuum step of a blank, which is the same stack with a layer of HfO₂, less this stack's. The learned potential is poor for open 4f shells, so it melted Y in place of Tb, and only the DFT relaxation tells the two apart. There Tb is trivalent, with its 4f electrons held in the core, so their levels are left out of the gap.", "check_against_measurements": "This method missed its check: for six elements, differences between mean shifts were 0.32 V off, where 0.25 was allowed and predicting no change gives 0.44. That supports a large change's direction, and not its size. The other quantities are unchecked. No measured shift was compared for Tb.", "limits": "There is no silicon channel, gate metal or fixed charge, and the layer was put at the interface by hand. The potentials have no explicit long-range electrostatics. PET-MAD's energies favour large dipoles more than r²SCAN's do, so it probably exaggerates differences between layers. The slab's free faces can set its gap. The melt's height is fixed by an assumed volume for each oxide, which the added thickness mostly repeats.", "note": "This is one small glass. Its step scatters from glass to glass by 0.6 to 1.2 V, depending on the layer, so only the mean of many is a prediction. A state's shares are as our DFT code divides it among the atoms, and another division would give other shares.", "caution": "Some of these results are doubtful; see the notes after them.", "zero_of_the_shifts": "The blank only adds HfO₂ to HfO₂, which should shift nothing, yet its vacuum step lies 0.26 ± 0.05 V from that of the stack with no layer, for an unknown cause. So the zero of these shifts is unsure by about that much, and those from the blank were mostly more negative than the measured ones.", "threshold_shift_of_all_cells_V": {"mean": -0.389, "standard_error": 0.071, "cells": 128, "mean_from_the_stack_with_no_layer": -0.124}, "r2SCAN": {"vacuum_step_hafnia_less_silica_eV": -0.538, "slab_gap_eV": 3.765, "highest_filled_state_shares": {"O": 0.95, "Si": 0.0, "Hf": 0.05, "Tb": 0.0, "Mg": 0.0}, "lowest_empty_state_shares": {"O": 0.5, "Si": 0.03, "Hf": 0.37, "Tb": 0.1, "Mg": 0.0}, "threshold_shift_V": -0.378, "largest_force_left_eV_per_angstrom": 0.565, "dopants": {"Mg": {"effective_coordination_number": 4.59, "oxygen_bond_angstrom": 2.06, "share_of_its_oxygens_on_Si": 0.45, "share_of_its_oxygens_on_Hf": 0.55}, "Tb": {"effective_coordination_number": 4.94, "oxygen_bond_angstrom": 2.256, "share_of_its_oxygens_on_Si": 0.48, "share_of_its_oxygens_on_Hf": 0.56}}, "Si_O_Si_bridges": 41, "oxygens_on_one_Si": 14, "O_O_bonds": 0}, "structure_from_the_learned_potentials": {"cell_angstrom": [10.5, 10.5, 29.0], "elements": "O O O O O O O O O O Si O O Si O Si O Si Si Si O O Si O Si Si O O O O O O O O O Si Si Si Si O O O O Si Si Si Si O O O O O O Si O Si Si Si O Si Si O O O Si O O O O O O O O O Hf O O Hf O O O O Hf Hf O Hf Hf O O O O O O O Hf Hf Hf O O O Hf O O O O Hf O O O O O Hf Hf O O O O Hf O O O Hf Hf O O Hf Hf O O O Hf O Hf O O Hf Hf O Hf O Hf O O O Tb O O O O O Mg O Tb O O Mg O Tb O Tb O Tb Tb", "tags": "1111110101100110011011001100011111101000000011001010110101000101010000002122121222221111211211111221122111122212122222112121221122222111112122111111111111111111111", "positions_angstrom": [[2.954, 6.334, 16.202], [7.273, 5.203, 14.686], [9.397, 10.061, 10.817], [1.425, 10.341, 10.244], [10.16, 4.341, 10.439], [10.292, 1.917, 10.989], [4.453, 9.65, 6.804], [8.386, 7.318, 13.607], [8.537, 1.467, 6.356], [9.098, 6.626, 11.109], [3.106, 5.001, 15.259], [7.376, 3.233, 5.043], [0.946, 4.693, 7.045], [6.399, 0.566, 12.308], [5.849, 0.374, 10.762], [6.876, 3.673, 8.966], [5.668, 2.308, 6.568], [5.45, 8.286, 12.126], [0.716, 3.138, 10.45], [7.638, 4.477, 6.084], [7.559, 4.691, 10.035], [7.01, 2.117, 9.386], [7.037, 1.801, 5.828], [3.736, 7.984, 8.863], [1.095, 2.748, 16.29], [10.453, 10.294, 9.588], [4.227, 7.091, 6.457], [0.634, 2.072, 6.636], [2.06, 8.692, 6.938], [10.46, 0.509, 13.167], [2.446, 5.355, 13.743], [1.157, 7.672, 18.024], [5.788, 6.893, 13.026], [1.595, 3.65, 11.778], [0.288, 8.106, 12.762], [10.15, 5.696, 7.068], [9.652, 6.954, 12.628], [1.544, 3.213, 7.374], [5.978, 0.838, 9.215], [6.539, 0.26, 5.451], [0.088, 8.867, 8.77], [5.784, 6.479, 8.433], [7.687, 3.846, 7.582], [4.573, 2.698, 7.694], [6.966, 6.68, 14.21], [4.912, 7.037, 9.655], [0.469, 8.68, 7.188], [9.09, 5.178, 5.943], [4.364, 5.906, 10.58], [5.279, 3.87, 8.608], [5.827, 8.073, 10.565], [10.352, 9.984, 6.412], [3.816, 8.279, 12.254], [9.505, 0.789, 11.89], [9.738, 0.863, 8.543], [1.339, 5.125, 12.462], [5.798, 6.813, 6.826], [9.031, 5.395, 10.042], [4.536, 1.378, 8.65], [9.944, 0.983, 6.942], [3.575, 8.362, 7.274], [1.881, 6.26, 11.481], [6.461, 5.6, 5.997], [6.264, 9.489, 12.834], [6.073, 9.755, 6.667], [10.008, 2.612, 20.129], [9.519, 5.755, 8.562], [6.605, 8.215, 6.515], [3.15, 3.108, 7.033], [6.627, 10.364, 8.083], [1.504, 2.949, 8.962], [10.481, 7.232, 6.671], [4.631, 1.282, 22.14], [9.736, 6.255, 16.495], [1.129, 8.003, 23.53], [1.126, 9.256, 21.946], [6.534, 5.127, 20.351], [6.378, 5.418, 22.429], [6.358, 2.656, 19.482], [1.131, 6.531, 22.142], [6.377, 4.043, 23.9], [8.125, 9.258, 21.947], [9.878, 5.42, 22.429], [4.63, 2.751, 23.531], [2.22, 3.85, 15.96], [1.233, 3.812, 19.851], [9.933, 1.172, 18.753], [7.966, 7.717, 18.179], [8.128, 6.534, 22.139], [4.54, 4.453, 14.917], [2.93, 2.65, 19.75], [1.132, 4.005, 21.95], [4.507, 1.848, 17.386], [8.329, 10.414, 18.168], [0.954, 10.335, 14.728], [1.172, 8.991, 19.776], [2.899, 1.116, 18.469], [2.88, 1.603, 23.957], [2.878, 4.044, 23.908], [1.15, 5.178, 18.355], [8.097, 3.72, 19.82], [9.874, 1.605, 23.957], [2.88, 6.855, 23.957], [4.652, 5.142, 18.476], [8.497, 2.486, 18.116], [6.322, 6.33, 18.77], [9.825, 5.154, 20.22], [6.378, 9.295, 23.905], [8.129, 1.286, 22.131], [4.629, 6.533, 22.138], [2.923, 10.437, 20.276], [9.876, 0.169, 22.43], [2.959, 6.281, 18.584], [6.377, 6.852, 23.956], [9.878, 6.854, 23.955], [4.635, 9.258, 21.944], [4.626, 4.006, 21.948], [2.878, 0.169, 22.429], [10.152, 9.298, 15.719], [3.941, 9.919, 18.054], [1.128, 1.281, 22.146], [4.62, 9.049, 19.781], [4.63, 8.002, 23.529], [9.808, 10.402, 20.318], [2.879, 9.296, 23.898], [8.129, 2.753, 23.526], [6.599, 1.42, 17.853], [6.226, 10.234, 16.517], [8.129, 4.011, 21.944], [6.383, 1.602, 23.954], [8.128, 8.003, 23.53], [9.877, 4.046, 23.901], [6.381, 0.166, 22.429], [2.755, 5.205, 20.318], [10.173, 3.046, 15.693], [9.886, 6.395, 18.542], [8.029, 9.078, 19.821], [2.895, 7.842, 19.933], [1.128, 2.754, 23.534], [6.326, 10.351, 20.047], [2.879, 5.416, 22.434], [9.874, 9.296, 23.902], [9.886, 7.941, 19.889], [1.068, 2.466, 17.935], [1.879, 8.426, 11.167], [1.096, 10.476, 18.384], [10.39, 5.524, 13.12], [6.855, 2.557, 16.214], [7.97, 1.072, 12.347], [6.334, 7.822, 20.134], [4.682, 3.738, 19.945], [4.769, 7.604, 18.09], [5.038, 2.393, 15.196], [8.026, 5.117, 18.256], [6.462, 7.664, 15.433], [3.835, 6.165, 12.353], [2.428, 9.069, 15.113], [8.423, 4.188, 16.186], [5.53, 1.455, 13.311], [8.026, 8.962, 16.36], [1.75, 1.34, 15.75], [0.946, 7.382, 15.845], [4.541, 8.81, 16.246]]}, "structure_after_r2SCAN": {"cell_angstrom": [10.5, 10.5, 29.0], "elements": "O O O O O O O O O O Si O O Si O Si O Si Si Si O O Si O Si Si O O O O O O O O O Si Si Si Si O O O O Si Si Si Si O O O O O O Si O Si Si Si O Si Si O O O Si O O O O O O O O O Hf O O Hf O O O O Hf Hf O Hf Hf O O O O O O O Hf Hf Hf O O O Hf O O O O Hf O O O O O Hf Hf O O O O Hf O O O Hf Hf O O Hf Hf O O O Hf O Hf O O Hf Hf O Hf O Hf O O O Tb O O O O O Mg O Tb O O Mg O Tb O Tb O Tb Tb", "tags": "1111110101100110011011001100011111101000000011001010110101000101010000002122121222221111211211111221122111122212122222112121221122222111112122111111111111111111111", "positions_angstrom": [[3.129, 6.369, 15.718], [7.447, 4.994, 14.095], [9.34, 10.073, 10.779], [1.41, 10.339, 10.25], [10.103, 4.338, 10.463], [10.265, 1.93, 10.94], [4.453, 9.65, 6.804], [8.515, 7.409, 13.548], [8.537, 1.467, 6.356], [9.03, 6.694, 11.027], [3.237, 5.101, 14.744], [7.376, 3.233, 5.043], [0.946, 4.693, 7.045], [6.377, 0.532, 12.235], [5.819, 0.298, 10.714], [6.876, 3.673, 8.966], [5.668, 2.308, 6.568], [5.577, 8.251, 12.001], [0.686, 3.142, 10.404], [7.638, 4.477, 6.084], [7.531, 4.708, 10.031], [6.999, 2.119, 9.407], [7.037, 1.801, 5.828], [3.736, 7.984, 8.863], [1.468, 2.737, 15.736], [10.441, 10.28, 9.591], [4.227, 7.091, 6.457], [0.634, 2.072, 6.636], [2.06, 8.692, 6.938], [10.377, 0.546, 13.096], [2.346, 5.561, 13.423], [1.32, 7.575, 17.412], [6.08, 6.82, 12.692], [1.651, 3.694, 11.635], [0.402, 8.113, 12.664], [10.15, 5.696, 7.068], [9.713, 7.022, 12.48], [1.544, 3.213, 7.374], [5.978, 0.838, 9.215], [6.539, 0.26, 5.451], [0.088, 8.867, 8.77], [5.784, 6.479, 8.433], [7.687, 3.846, 7.582], [4.573, 2.698, 7.694], [7.13, 6.519, 13.93], [4.9, 7.032, 9.623], [0.469, 8.68, 7.188], [9.09, 5.178, 5.943], [4.317, 5.898, 10.517], [5.279, 3.87, 8.608], [5.859, 8.099, 10.426], [10.352, 9.984, 6.412], [3.977, 8.15, 12.263], [9.444, 0.818, 11.825], [9.738, 0.863, 8.543], [1.292, 5.214, 12.137], [5.798, 6.813, 6.826], [9.003, 5.412, 10.026], [4.536, 1.378, 8.65], [9.944, 0.983, 6.942], [3.575, 8.362, 7.274], [1.63, 6.314, 11.044], [6.461, 5.6, 5.997], [6.352, 9.45, 12.769], [6.073, 9.755, 6.667], [10.167, 2.516, 19.469], [9.519, 5.755, 8.562], [6.605, 8.215, 6.515], [3.15, 3.108, 7.033], [6.627, 10.364, 8.083], [1.504, 2.949, 8.962], [10.481, 7.232, 6.671], [4.796, 1.181, 21.457], [9.889, 6.137, 15.867], [1.294, 7.902, 22.847], [1.291, 9.156, 21.264], [6.697, 5.04, 19.646], [6.543, 5.318, 21.746], [6.588, 2.544, 18.834], [1.296, 6.43, 21.459], [6.542, 3.943, 23.217], [8.29, 9.158, 21.264], [10.043, 5.319, 21.746], [4.796, 2.65, 22.848], [2.737, 3.732, 15.423], [1.408, 3.732, 19.186], [10.109, 1.079, 18.101], [8.188, 7.616, 17.558], [8.293, 6.433, 21.456], [4.622, 4.764, 14.06], [3.115, 2.572, 19.108], [1.297, 3.905, 21.267], [4.73, 1.78, 16.848], [8.499, 10.336, 17.533], [1.101, 10.32, 14.445], [1.33, 8.903, 19.106], [3.07, 1.032, 17.848], [3.045, 1.503, 23.274], [3.043, 3.944, 23.225], [1.337, 5.074, 17.659], [8.281, 3.638, 19.144], [10.039, 1.504, 23.274], [3.046, 6.754, 23.274], [4.817, 5.04, 17.749], [8.723, 2.403, 17.393], [6.492, 6.236, 18.052], [10.013, 5.059, 19.539], [6.543, 9.194, 23.222], [8.294, 1.186, 21.448], [4.794, 6.433, 21.455], [3.079, 10.359, 19.604], [10.041, 0.068, 21.747], [3.121, 6.232, 17.978], [6.542, 6.752, 23.273], [10.044, 6.754, 23.272], [4.8, 9.157, 21.262], [4.791, 3.906, 21.266], [3.043, 0.068, 21.746], [10.372, 9.228, 15.432], [4.087, 9.838, 17.402], [1.293, 1.181, 21.464], [4.795, 8.951, 19.131], [4.795, 7.902, 22.846], [9.989, 10.304, 19.645], [3.044, 9.195, 23.215], [8.294, 2.652, 22.843], [6.803, 1.305, 17.206], [6.4, 10.092, 15.951], [8.294, 3.91, 21.261], [6.548, 1.501, 23.271], [8.293, 7.903, 22.848], [10.042, 3.946, 23.218], [6.546, 0.066, 21.746], [2.929, 5.113, 19.648], [10.629, 3.111, 15.043], [10.067, 6.324, 17.901], [8.201, 8.976, 19.164], [3.046, 7.773, 19.331], [1.294, 2.654, 22.851], [6.485, 10.259, 19.375], [3.044, 5.316, 21.751], [10.039, 9.195, 23.219], [10.057, 7.85, 19.268], [1.269, 2.431, 17.339], [2.099, 8.41, 11.067], [1.266, 10.409, 17.7], [10.386, 5.572, 12.935], [6.993, 2.497, 15.595], [7.906, 1.121, 12.277], [6.514, 7.723, 19.45], [4.879, 3.644, 19.252], [4.889, 7.526, 17.516], [5.05, 2.633, 14.811], [8.203, 5.01, 17.575], [6.534, 7.331, 15.202], [4.249, 5.904, 12.369], [2.545, 9.024, 14.54], [8.72, 4.034, 15.577], [5.386, 1.387, 13.12], [8.185, 8.839, 15.733], [2.151, 1.303, 15.314], [1.061, 7.276, 15.132], [4.671, 8.728, 15.639]]}, "notes_on_the_results": {"known_limit": "Where our DFT code holds a lanthanide's 4f shell in the core, it uses pslibrary's PAW files with an added f projector. That projector was set by agreement with VASP, so a repeat in VASP isn't wholly independent. "}, "run_times": ["melt and quench of 2 cells with the learned potential PET-MAD, 64 runs (163 atoms): 2,876 to 5,284 s each on 4 vCPUs (AMD EPYC, Intel Xeon).", "r²SCAN relaxation in our DFT code, 128 runs (163 atoms): 132 to 1,214 s each on 16 vCPUs (AMD EPYC, Intel Xeon).", "HSE06 single point in our DFT code, 4 runs (163 atoms): 536 to 1,090 s each on 16 vCPUs (AMD EPYC, Intel Xeon)."]}